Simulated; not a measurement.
{"subject": "Diffusion of Bi along the coincidence interface of Cu(111) with Ta-terminated WC-type TaN(0001)", "series": ["Solutes and the host's own atoms diffusing along the coincidence interface of Cu(111) with Ta-terminated WC-type TaN(0001), in which the moving element changes", "Diffusion of Bi along interfaces of Cu (fcc), in which the liner or cap changes"], "method": "Plane-wave PAW r²SCAN, at a cutoff of 510 eV, with no spin–orbit coupling, zero-point energy, tunnelling or entropy. The periodic cell has 147 sites and one defect, 8.8 Å from its images. Its size is fixed, as are the atoms at its second interface, 14.7 Å away through the Cu and 11.0 Å on the other side. The perfect crystal's cell has 108 sites, and meshes that are about as dense. A learned potential proposed the defect's forms and the hops between them, some of several atoms at once, from 4.5 Å into the Cu, where heights are negative, to 1.0 Å beyond the interface. The guest wasn't tried on the sites of the TaN or inside that, where it may lie lower. An optimiser of ours then relaxed on r²SCAN's forces the forms that might be lowest, and the forms and saddles of the lowest routes, aiming at 0.03 eV/Å, on 6 k-points and with a Gaussian smearing of 0.25 eV. Those runs had no spin. Hops in which atoms pass from site to site in a ring round the cell were left out. Each relaxed hop was traced from end to end, in steps that move no atom by more than about 1 Å, so a short one may have no points but its ends and its top. No frequencies were calculated. Each energy is a single point on 33 k-points, with a search for lower electronic states, extrapolated from a smearing of 0.15 eV. There the program solves a few k-points and interpolates to the rest, and the search's trials take a coarser mesh. The other methods are such single points on r²SCAN's deciding structures, on 33 k-points, scaled to their own volume of Cu: PBEsol (480 eV, lengths × 0.9964) and RPBE (480 eV, lengths × 1.0269). Lengths, charges and moments are r²SCAN's. A route is a chain of hops that carries Bi on without end, at least partly along the named direction, and its migration barrier is its highest point over that defect's lowest form. A guest and its vacancy or extra atom travel together, within about half the cell's width, so routes on which they part are left out. Each activation energy counts from the lowest state in its own cell, so where the interface binds the mover it can have a higher one than the crystal and still carry more. An activation energy adds the cost of forming that defect from the lowest state of Bi in the same cell, with the host's atoms taken from or given to the perfect crystal.", "known_errors": "In random cases without a gap, a second search, twice as hard and on another potential, changed the easiest direction's value by 0.03 eV on average (2% of the mean value), and by over 0.1 eV in 4 of 32, and the other direction's by 0.02 eV on average (1% of the mean value), and by over 0.1 eV in 3 of 32. In tests, mostly of metals' grain boundaries, a new search in a cell of about twice the area changed the easiest direction's value by 0.15 eV on average (8% of the mean value), and by over 0.1 eV in 7 of 12, and the other direction's by 0.13 eV on average (6% of the mean value), and by over 0.1 eV in 3 of 11. One ordered boundary or interface at 0 K isn't a real one, which is more disordered and has many routes.", "lab_check": "This sort missed its lab check, of activation energies along wires' interfaces. Differences between liners or caps were off by 0.39 eV, or 128% of their measured size. Real liners and caps are often amorphous, and ours are crystals.", "clean_interface": {"method": "r²SCAN", "surface_cells_of_wire_and_partner": [4, 3], "angle_between_their_shortest_lattice_vectors_deg": 30.0, "wire_strain_percent": 0, "partner_principal_strains_percent": [-0.6, -0.6], "wire_thickness_A": 14.7, "partner_thickness_A": 11.0, "wire_atoms_in_a_full_layer": 12, "wire_atoms_added_at_the_interface": 0, "wires_outer_layers": [{"atoms": 12, "spacing_from_the_partners_first_layer_A": 2.31}], "pairs_across_the_interface": {"Cu-N": {"shortest_A": 3.84}, "Cu-Ta": {"shortest_A": 2.54, "within_3.62_A": {"pairs_per_nm2": 54.2, "mean_A": 2.9}}}, "work_of_separation_J_m2": 3.86, "work_of_parting_one_layer_within_the_wire_J_m2": 3.1, "found_by": "learned potentials' searches over translations and the number of the wire's atoms, with the lowest forms relaxed in r²SCAN. The orientation and termination were chosen, and the interface was kept sharp."}, "doubts": ["Some of these results are doubtful; see the notes after them."], "in_the_perfect_crystal": [{"defect": "Bi on a site", "searched": {"PET-MAD": {"starts": 5, "forms": 1}, "r²SCAN": {"forms": 1}}, "forms": [{"form": "A", "Bi": {"neighbours_A": {"Cu": [2.66, 2.66, 2.66, 2.67, 2.67, 2.67, 2.67, 2.67, 2.67, 2.67, 2.67, 2.67]}, "next_atom_beyond_those_A": 3.59, "Voronoi_volume_A3": 13.4, "from_the_nearest_Cu_site_A": 0.0, "Bader_charge_e": 0.14}, "over_the_lowest_form_eV": {"r²SCAN": 0.0}}], "lowest_form_over_the_lowest_state_of_Bi_here_eV": {"r²SCAN": 0.0, "PBEsol": 0.0, "RPBE": 0.0}}, {"defect": "Bi in place of Cu, with one Cu vacancy", "searched": {"PET-MAD": {"starts": 20, "forms": 5, "paths": 9}, "r²SCAN": {"forms": 2, "paths": 2, "further_tops_looked_at": 1}}, "forms": [{"form": "A", "Bi": {"neighbours_A": {"Cu": [2.59, 2.59, 2.59, 2.59, 2.67, 2.67, 2.77, 2.77, 2.78, 2.78, 2.85]}, "next_atom_beyond_those_A": 3.34, "Voronoi_volume_A3": 15.1, "from_the_nearest_Cu_site_A": 0.32, "Bader_charge_e": 0.17}, "emptiest_Cu_site_before_it_was_emptied": {"neighbours_A": {"Cu": [2.53, 2.53, 2.53, 2.53, 2.53, 2.53, 2.53, 2.53, 2.53, 2.53, 2.53, 2.53]}, "next_atom_beyond_those_A": 3.58, "Voronoi_volume_A3": 11.4}, "nearest_atom_to_that_site_now_A": 2.21, "Bi_to_that_A": 2.21, "over_the_lowest_form_eV": {"r²SCAN": 0.0}}, {"form": "B", "Bi": {"neighbours_A": {"Cu": [2.65, 2.66, 2.66, 2.66, 2.66, 2.67, 2.67, 2.68, 2.68, 2.68, 2.68, 2.68]}, "next_atom_beyond_those_A": 3.57, "Voronoi_volume_A3": 13.4, "from_the_nearest_Cu_site_A": 0.03, "Bader_charge_e": 0.14}, "emptiest_Cu_site_before_it_was_emptied": {"neighbours_A": {"Cu": [2.53, 2.53, 2.53, 2.53, 2.53, 2.53, 2.53, 2.53, 2.53, 2.53, 2.53, 2.53]}, "next_atom_beyond_those_A": 3.58, "Voronoi_volume_A3": 11.4}, "nearest_atom_to_that_site_now_A": 2.39, "Bi_to_that_A": 4.35, "over_the_lowest_form_eV": {"r²SCAN": 0.59}}], "lowest_form_over_the_lowest_state_of_Bi_here_eV": {"r²SCAN": 0.55, "PBEsol": 0.65, "RPBE": 0.49}, "main_hops": [{"hop": 1, "between_forms": ["A", "A"], "atoms_that_move_A": [["Bi", 1.89]], "Bi_at_the_top": {"neighbours_A": {"Cu": [2.51, 2.51, 2.51, 2.51, 2.84, 2.84, 2.84, 2.85]}, "next_atom_beyond_those_A": 3.33, "Voronoi_volume_A3": 16.3, "Bader_charge_e": 0.26}, "top_over_its_two_ends_eV": {"r²SCAN": [0.31, 0.31]}, "top_over_the_lowest_form_eV": {"r²SCAN": 0.31}}, {"hop": 2, "between_forms": ["A", "B"], "atoms_that_move_A": [["Cu", 2.38]], "Cu_at_the_top": {"neighbours_A": {"Cu": [2.33, 2.34, 2.35, 2.37]}, "next_atom_beyond_those_A": 2.69, "Voronoi_volume_A3": 14.6, "Bader_charge_e": 0.06}, "top_over_its_two_ends_eV": {"r²SCAN": [0.91, 0.33]}, "top_over_the_lowest_form_eV": {"r²SCAN": 0.91}}], "lowest_route_in_any_direction": {"hops_in_a_repeat": 7, "repeat_A": 2.53, "highest_hop": 2, "migration_barrier_eV": {"r²SCAN": 0.91, "PBEsol": 0.92, "RPBE": 0.78}}}, {"defect": "Bi as an interstitial, or on a site beside an interstitial Cu atom", "not_calculated": "The learned potential put this defect's forms, and any routes that it found, over 1 eV above another's."}], "at_the_interface": [{"defect": "Bi on a site", "searched": {"PET-MAD": {"starts": 20, "forms": 4}, "r²SCAN": {"forms": 2}}, "forms": [{"form": "A", "Bi": {"height_A": -1.24, "neighbours_A": {"Cu": [2.5, 2.58, 2.67, 2.69, 2.7, 2.73, 2.73, 2.74, 2.78], "Ta": [2.72]}, "next_atom_beyond_those_A": 3.17, "Voronoi_volume_A3": 14.6, "from_the_nearest_Cu_site_A": 0.1, "Bader_charge_e": -0.07}, "over_the_lowest_form_eV": {"r²SCAN": 0.0}}, {"form": "B", "Bi": {"height_A": -3.21, "neighbours_A": {"Cu": [2.6, 2.62, 2.63, 2.64, 2.66, 2.66, 2.66, 2.69, 2.7, 2.7, 2.72, 2.76]}, "next_atom_beyond_those_A": 3.4, "Voronoi_volume_A3": 13.5, "from_the_nearest_Cu_site_A": 0.11, "Bader_charge_e": 0.12}, "over_the_lowest_form_eV": {"r²SCAN": 0.02}}]}, {"defect": "Bi in place of Cu, with one Cu vacancy", "searched": {"PET-MAD": {"starts": 96, "forms": 56, "paths": 241}, "r²SCAN": {"forms": 17, "paths": 13, "further_tops_looked_at": 11}}, "forms": [{"form": "A", "Bi": {"height_A": -1.17, "neighbours_A": {"Cu": [2.52, 2.69, 2.73, 2.73, 2.94, 3.11, 3.14, 3.18, 3.18], "Ta": [2.89, 2.93, 2.94]}, "next_atom_beyond_those_A": 3.33, "Voronoi_volume_A3": 17.3, "from_the_nearest_Cu_site_A": 0.66, "Bader_charge_e": -0.13}, "emptiest_Cu_site_before_it_was_emptied": {"height_A": -1.12, "neighbours_A": {"Cu": [2.36, 2.36, 2.36, 2.57, 2.57, 2.57, 2.7, 2.7, 2.7], "Ta": [2.82, 2.82, 2.82]}, "next_atom_beyond_those_A": 3.6, "Voronoi_volume_A3": 12.3}, "nearest_atom_to_that_site_now_A": 1.7, "Bi_to_that_A": 1.7, "over_the_lowest_form_eV": {"r²SCAN": 0.0}}, {"form": "B", "Bi": {"height_A": -1.3, "neighbours_A": {"Cu": [2.6, 2.6, 2.6, 2.64, 2.64, 2.64], "Ta": [2.97, 2.97, 2.97]}, "next_atom_beyond_those_A": 3.46, "Voronoi_volume_A3": 16.7, "from_the_nearest_Cu_site_A": 0.18, "Bader_charge_e": -0.14}, "emptiest_Cu_site_before_it_was_emptied": {"height_A": -1.12, "neighbours_A": {"Cu": [2.36, 2.36, 2.36, 2.57, 2.57, 2.57, 2.7, 2.7, 2.7], "Ta": [2.82, 2.82, 2.82]}, "next_atom_beyond_those_A": 3.6, "Voronoi_volume_A3": 12.3}, "nearest_atom_to_that_site_now_A": 1.47, "Bi_to_that_A": 5.06, "host_atoms_well_off_their_sites": 3, "over_the_lowest_form_eV": {"r²SCAN": 0.01}}, {"form": "C", "Bi": {"height_A": -3.21, "neighbours_A": {"Cu": [2.57, 2.59, 2.6, 2.64, 2.69, 2.7, 2.73, 2.73, 2.73, 2.74, 2.85]}, "next_atom_beyond_those_A": 3.48, "Voronoi_volume_A3": 14.9, "from_the_nearest_Cu_site_A": 0.2, "Bader_charge_e": 0.15}, "emptiest_Cu_site_before_it_was_emptied": {"height_A": -3.23, "neighbours_A": {"Cu": [2.49, 2.49, 2.49, 2.53, 2.53, 2.53, 2.54, 2.54, 2.54, 2.57, 2.57, 2.57]}, "next_atom_beyond_those_A": 3.58, "Voronoi_volume_A3": 11.5}, "nearest_atom_to_that_site_now_A": 2.28, "Bi_to_that_A": 2.41, "over_the_lowest_form_eV": {"r²SCAN": 0.79}}, {"form": "D", "Bi": {"height_A": -3.18, "neighbours_A": {"Cu": [2.56, 2.57, 2.63, 2.65, 2.7, 2.7, 2.73, 2.75, 2.79, 2.79, 2.79]}, "next_atom_beyond_those_A": 3.41, "Voronoi_volume_A3": 14.9, "from_the_nearest_Cu_site_A": 0.22, "Bader_charge_e": 0.15}, "emptiest_Cu_site_before_it_was_emptied": {"height_A": -3.24, "neighbours_A": {"Cu": [2.48, 2.49, 2.51, 2.52, 2.52, 2.53, 2.54, 2.54, 2.54, 2.57, 2.57, 2.61]}, "next_atom_beyond_those_A": 3.43, "Voronoi_volume_A3": 11.5}, "nearest_atom_to_that_site_now_A": 2.35, "Bi_to_that_A": 2.36, "over_the_lowest_form_eV": {"r²SCAN": 0.91}}], "lowest_form_over_the_lowest_state_of_Bi_here_eV": {"r²SCAN": 0.0, "PBEsol": 0.0, "RPBE": 0.0}, "main_hops": [{"hop": 1, "between_forms": ["C", "one that isn't listed"], "atoms_that_move_A": [["Cu", 2.67], ["Cu", 1.32], ["Cu", 0.89], ["Cu", 0.88]], "Cu_at_the_top": {"height_A": -2.12, "neighbours_A": {"Cu": [2.37, 2.38, 2.39, 2.43, 2.46, 2.59, 2.74], "Bi": [2.8]}, "next_atom_beyond_those_A": 3.22, "Voronoi_volume_A3": 14.3, "Bader_charge_e": 0.03}, "top_over_the_lowest_form_eV": {"r²SCAN": 1.19}}, {"hop": 2, "between_forms": ["C", "D"], "atoms_that_move_A": [["Bi", 2.2]], "Bi_at_the_top": {"height_A": -3.2, "neighbours_A": {"Cu": [2.49, 2.49, 2.49, 2.52]}, "next_atom_beyond_those_A": 2.9, "Voronoi_volume_A3": 16.5, "Bader_charge_e": 0.27}, "top_over_its_two_ends_eV": {"r²SCAN": [0.5, 0.38]}, "top_over_the_lowest_form_eV": {"r²SCAN": 1.29}}], "lowest_route_along_[-101]": {"highest_hop": 2, "migration_barrier_eV": {"r²SCAN": 1.29, "PBEsol": 1.23, "RPBE": 1.06}}, "lowest_route_along_[1-21]": {"highest_hop": 2, "migration_barrier_eV": {"r²SCAN": 1.29, "PBEsol": 1.23, "RPBE": 1.06}}}, {"defect": "Bi as an interstitial, or on a site beside an interstitial Cu atom", "not_calculated": "The learned potential put this defect's forms, and any routes that it found, over 1 eV above another's."}], "result": {"in the perfect crystal": {"carried_in_r²SCAN_by": "Bi in place of Cu, with one Cu vacancy", "activation_energy_eV": {"r²SCAN": 1.46, "PBEsol": 1.56, "RPBE": 1.27}}, "along [-101]": {"carried_in_r²SCAN_by": "Bi in place of Cu, with one Cu vacancy", "activation_energy_eV": {"r²SCAN": 1.29, "PBEsol": 1.23, "RPBE": 1.06}}, "along [1-21]": {"carried_in_r²SCAN_by": "Bi in place of Cu, with one Cu vacancy", "activation_energy_eV": {"r²SCAN": 1.29, "PBEsol": 1.23, "RPBE": 1.06}}, "segregation_energy_eV_negative_if_bound": {"r²SCAN": -0.33, "PBEsol": -0.23, "RPBE": -0.43}, "easiest_top_over_the_lowest_state_in_the_perfect_crystal_eV": {"r²SCAN": 0.96, "PBEsol": 1.0, "RPBE": 0.63}, "easiest_direction_less_the_perfect_crystal_eV": {"r²SCAN": -0.17, "PBEsol": -0.33, "RPBE": -0.21}, "agreement": "The methods agree on the sign. In r²SCAN, PBEsol and RPBE the activation energy is lower along the interface. They span 0.16 eV, or 48% of the largest.", "with_the_segregation_energy_counted": {"about": "That difference plus the segregation energy is the change in the activation energy of the flux of Bi, while it's dilute and in equilibrium with the perfect crystal. A strongly bound one soon fills its sites, and then gains less.", "easiest_direction_less_the_perfect_crystal_eV": {"r²SCAN": -0.5, "PBEsol": -0.56, "RPBE": -0.64}, "agreement": "The methods agree on the sign. In r²SCAN, PBEsol and RPBE that flux has a lower activation energy along the interface. They span 0.14 eV, or 22% of the largest."}, "log10_rates": {"about": "The common logarithm of (kT/h) exp(−E/kT), per second, with that activation energy as E. The prefactor is assumed, and entropies and correlation are left out, so it may be off by a few powers of ten.", "at_100_C": {"easiest direction": {"r²SCAN": -4.5, "PBEsol": -3.7, "RPBE": -1.4, "spread": 3.1}, "perfect crystal": {"r²SCAN": -6.8, "PBEsol": -8.2, "RPBE": -4.3, "spread": 3.9}}, "at_400_C": {"easiest direction": {"r²SCAN": 3.5, "PBEsol": 3.9, "RPBE": 5.2, "spread": 1.7}, "perfect crystal": {"r²SCAN": 2.2, "PBEsol": 1.5, "RPBE": 3.6, "spread": 2.1}}}}, "structures": {"of": "Bi in place of Cu, with one Cu vacancy, at the interface, relaxed in r²SCAN", "cell_A": [[7.5849, 4.3791, 0.0], [-7.5849, 4.3791, 0.0], [0.0, 0.0, 25.7241]], "interface_at_z_A": 12.86, "symbols": "N N N Ta Ta Ta N N N Ta Ta Ta N N N Ta Ta Ta Cu Cu Cu Cu Cu Cu Cu Cu Cu Cu Cu Cu Ta Ta Ta N N N Ta Ta Ta N N N Ta Ta Ta Ta Ta Ta N N N Ta Ta Ta N N N Ta Ta Ta Ta Ta Ta N N N Ta Ta Ta N N N Ta Ta Ta Cu Cu Cu Cu Cu Cu Cu Cu Cu Cu Cu Cu Cu Cu Cu Cu Cu Cu Cu Cu Cu Cu Cu Cu Cu Cu Cu Cu Cu Cu Cu Cu Cu Cu Cu Cu Cu Cu Cu Cu Cu Cu Cu Cu Cu Cu Cu Cu Cu Cu Cu Cu Cu Cu Cu Cu Cu Cu Cu Cu Cu Cu Cu Cu Cu Cu Cu Cu Cu Cu Bi", "lowest_form_A": [[2.48, 4.38, 21.23], [2.49, 1.46, 21.23], [-0.05, 2.93, 21.23], [1.62, 0.02, 22.7], [4.19, 1.46, 22.7], [1.63, 2.9, 22.7], [-0.05, 8.76, 21.23], [-0.04, 5.84, 21.23], [-2.58, 7.31, 21.23], [-0.9, 4.4, 22.7], [1.66, 5.84, 22.7], [-0.9, 7.28, 22.7], [5.01, 8.76, 21.23], [5.01, 5.84, 21.23], [2.48, 7.31, 21.23], [4.15, 4.4, 22.7], [6.72, 5.84, 22.7], [4.15, 7.28, 22.7], [0.8, 1.46, 24.98], [-0.38, 3.5, 25.01], [2.15, 3.8, 25.01], [3.15, 1.46, 25.01], [-1.73, 5.84, 24.98], [-2.91, 7.88, 25.01], [-0.38, 8.18, 25.01], [0.62, 5.84, 25.01], [3.32, 5.84, 24.98], [2.14, 7.88, 25.01], [4.68, 8.18, 25.01], [5.68, 5.84, 25.01], [1.64, 0.04, 14.0], [4.18, 1.49, 14.04], [1.62, 2.9, 14.03], [2.48, 4.39, 15.5], [2.48, 1.48, 15.49], [-0.04, 2.94, 15.49], [1.64, 0.02, 16.91], [4.17, 1.47, 16.92], [1.64, 2.94, 16.92], [5.01, 0.01, 18.36], [2.48, 1.47, 18.36], [-0.04, 2.93, 18.36], [1.64, 0.01, 19.81], [4.17, 1.47, 19.81], [1.64, 2.93, 19.81], [-0.88, 4.42, 14.05], [1.65, 5.89, 14.07], [-0.9, 7.29, 14.01], [-0.05, 8.77, 15.47], [-0.04, 5.86, 15.5], [-2.57, 7.32, 15.5], [-0.89, 4.39, 16.92], [1.64, 5.85, 16.93], [-0.89, 7.32, 16.91], [2.48, 4.39, 18.36], [-0.04, 5.85, 18.36], [-2.57, 7.31, 18.36], [-0.89, 4.38, 19.81], [1.64, 5.85, 19.81], [-0.89, 7.31, 19.81], [4.19, 4.41, 14.06], [6.71, 5.86, 13.99], [4.17, 7.32, 13.99], [5.01, 8.78, 15.48], [5.02, 5.86, 15.48], [2.49, 7.33, 15.49], [4.17, 4.4, 16.92], [6.7, 5.85, 16.91], [4.17, 7.32, 16.91], [7.54, 4.39, 18.36], [5.01, 5.85, 18.36], [2.48, 7.31, 18.36], [4.17, 4.38, 19.81], [6.7, 5.85, 19.8], [4.17, 7.31, 19.81], [2.02, 0.66, 1.35], [0.83, 2.88, 1.36], [3.31, 2.89, 1.35], [4.56, 0.73, 1.36], [3.3, -0.07, 3.4], [2.04, 2.12, 3.41], [-0.48, 2.14, 3.42], [0.76, -0.06, 3.43], [0.77, 1.38, 5.48], [-0.49, 3.57, 5.48], [2.03, 3.55, 5.46], [3.29, 1.35, 5.45], [2.01, 0.6, 7.52], [0.75, 2.81, 7.56], [3.28, 2.75, 7.47], [4.55, 0.59, 7.53], [3.24, -0.18, 9.56], [2.02, 2.06, 9.57], [-0.54, 1.99, 9.65], [0.81, -0.13, 9.66], [3.13, 1.1, 11.71], [0.88, 1.62, 11.73], [-0.7, 3.31, 11.74], [-0.51, 5.05, 1.36], [-1.7, 7.26, 1.36], [0.78, 7.27, 1.36], [2.03, 5.12, 1.36], [0.77, 4.32, 3.41], [-0.49, 6.5, 3.43], [-3.01, 6.51, 3.41], [-1.76, 4.32, 3.43], [-1.77, 5.75, 5.49], [-3.02, 7.93, 5.45], [-0.51, 7.94, 5.5], [0.76, 5.76, 5.48], [-0.51, 5.02, 7.56], [-1.79, 7.18, 7.58], [0.74, 7.18, 7.58], [2.01, 4.98, 7.51], [0.68, 4.23, 9.62], [-0.57, 6.47, 9.69], [-3.06, 6.36, 9.64], [-1.76, 4.21, 9.57], [-0.32, 8.37, 11.77], [0.25, 5.91, 11.88], [-1.99, 5.4, 11.77], [-2.67, 7.58, 11.82], [4.55, 5.04, 1.35], [3.35, 7.26, 1.35], [5.84, 7.27, 1.35], [7.09, 5.12, 1.36], [5.84, 4.32, 3.41], [4.58, 6.5, 3.41], [2.04, 6.51, 3.41], [3.3, 4.31, 3.4], [3.29, 5.74, 5.45], [2.02, 7.93, 5.48], [4.56, 7.92, 5.47], [5.84, 5.75, 5.46], [4.59, 5.0, 7.46], [3.27, 7.16, 7.51], [5.83, 7.18, 7.52], [7.09, 4.99, 7.56], [4.54, 6.41, 9.51], [1.98, 6.38, 9.59], [3.4, 4.2, 9.36], [4.46, 7.8, 11.49], [5.83, 4.24, 9.66], [5.31, 5.61, 11.79], [2.11, 7.51, 11.79], [2.45, 4.38, 11.69]], "top_of_the_easiest_route_A": [[2.48, 4.38, 21.23], [2.49, 1.46, 21.23], [-0.05, 2.93, 21.23], [1.62, 0.02, 22.7], [4.19, 1.46, 22.7], [1.63, 2.9, 22.7], [-0.05, 8.76, 21.23], [-0.04, 5.84, 21.23], [-2.58, 7.31, 21.23], [-0.9, 4.4, 22.7], [1.66, 5.84, 22.7], [-0.9, 7.28, 22.7], [5.01, 8.76, 21.23], [5.01, 5.84, 21.23], [2.48, 7.31, 21.23], [4.15, 4.4, 22.7], [6.72, 5.84, 22.7], [4.15, 7.28, 22.7], [0.8, 1.46, 24.98], [-0.38, 3.5, 25.01], [2.15, 3.8, 25.01], [3.15, 1.46, 25.01], [-1.73, 5.84, 24.98], [-2.91, 7.88, 25.01], [-0.38, 8.18, 25.01], [0.62, 5.84, 25.01], [3.32, 5.84, 24.98], [2.14, 7.88, 25.01], [4.68, 8.18, 25.01], [5.68, 5.84, 25.01], [1.66, 0.04, 14.04], [4.23, 1.47, 14.1], [1.64, 2.9, 14.05], [2.5, 4.39, 15.5], [2.51, 1.47, 15.51], [-0.04, 2.93, 15.5], [1.66, 0.0, 16.92], [4.18, 1.47, 16.94], [1.65, 2.93, 16.93], [5.02, 0.0, 18.37], [2.49, 1.46, 18.37], [-0.04, 2.92, 18.37], [1.64, 0.0, 19.81], [4.17, 1.46, 19.81], [1.64, 2.92, 19.81], [-0.87, 4.41, 14.03], [1.67, 5.85, 14.03], [-0.86, 7.28, 14.02], [-0.03, 8.76, 15.5], [-0.02, 5.85, 15.5], [-2.55, 7.32, 15.51], [-0.87, 4.38, 16.92], [1.66, 5.85, 16.92], [-0.87, 7.31, 16.92], [2.49, 4.38, 18.37], [-0.04, 5.84, 18.37], [-2.56, 7.31, 18.37], [-0.88, 4.38, 19.81], [1.64, 5.84, 19.81], [-0.88, 7.3, 19.81], [4.18, 4.42, 14.02], [6.72, 5.84, 14.03], [4.19, 7.29, 14.0], [5.03, 8.76, 15.51], [5.03, 5.85, 15.49], [2.5, 7.31, 15.49], [4.18, 4.39, 16.92], [6.71, 5.84, 16.92], [4.18, 7.3, 16.92], [7.55, 4.38, 18.37], [5.02, 5.84, 18.36], [2.49, 7.3, 18.36], [4.17, 4.38, 19.81], [6.7, 5.84, 19.81], [4.17, 7.3, 19.81], [2.0, 0.69, 1.34], [0.8, 2.9, 1.35], [3.29, 2.91, 1.34], [4.54, 0.76, 1.35], [3.25, -0.02, 3.38], [2.0, 2.17, 3.39], [-0.56, 2.19, 3.38], [0.71, -0.02, 3.37], [0.66, 1.46, 5.38], [-0.59, 3.62, 5.48], [1.95, 3.61, 5.48], [3.23, 1.44, 5.43], [1.84, 0.65, 7.27], [0.66, 2.87, 7.54], [3.21, 2.9, 7.52], [4.46, 0.71, 7.52], [-0.66, 2.13, 9.59], [0.36, -0.19, 9.5], [1.85, 3.85, 11.71], [2.86, 1.56, 12.08], [0.51, 1.44, 11.74], [-0.73, 3.49, 11.66], [-0.53, 5.07, 1.36], [-1.73, 7.29, 1.36], [0.76, 7.29, 1.34], [2.0, 5.13, 1.35], [0.72, 4.35, 3.41], [-0.53, 6.54, 3.41], [-3.06, 6.56, 3.41], [-1.82, 4.36, 3.42], [-1.83, 5.82, 5.48], [-3.09, 8.01, 5.48], [-0.56, 8.01, 5.44], [0.69, 5.78, 5.45], [-0.61, 5.05, 7.54], [-1.82, 7.3, 7.52], [0.66, 7.21, 7.48], [1.91, 5.05, 7.54], [0.63, 4.27, 9.62], [-0.59, 6.44, 9.63], [-2.9, 6.65, 9.57], [-1.89, 4.34, 9.61], [-0.76, 8.17, 11.65], [0.38, 5.79, 11.79], [-1.98, 5.8, 11.78], [-3.22, 7.87, 11.67], [4.52, 5.07, 1.36], [3.32, 7.28, 1.35], [5.8, 7.3, 1.34], [7.06, 5.14, 1.34], [5.78, 4.37, 3.4], [4.5, 6.55, 3.41], [1.99, 6.54, 3.39], [3.24, 4.35, 3.42], [3.21, 5.8, 5.47], [1.95, 7.96, 5.38], [4.47, 8.01, 5.48], [5.72, 5.83, 5.45], [4.42, 5.11, 7.54], [3.16, 7.28, 7.53], [5.69, 7.27, 7.54], [6.94, 5.11, 7.47], [5.58, 4.47, 9.61], [4.34, 6.64, 9.62], [1.87, 6.47, 9.6], [3.14, 4.35, 9.61], [4.23, 8.23, 11.6], [5.45, 5.87, 11.76], [3.11, 5.86, 11.72], [1.73, 7.83, 11.68], [2.51, 1.07, 9.66]]}, "notes_on_the_results": {"doubts": ["For Bi in place of Cu, with one Cu vacancy, at the interface: in this narrow cell it can travel through its periodic image, by a closed row of displaced atoms or by leaving a part of itself behind, which is no lone defect's route. Such forms, and the hops whose proposed paths do so, were set aside. "]}, "run_times": ["search for forms and paths on the learned potential PET-MAD, 23 runs (107 to 147 atoms): 2 to 3,515 s each on 8 vCPUs (AMD EPYC, Intel Xeon).", "search for forms and paths on the learned potential PET-MAD, 3 runs (146 to 148 atoms): 535 to 2,968 s each on 16 vCPUs (AMD EPYC, Intel Xeon).", "force constants on the learned potential PET-MAD, from which DFT's optimiser starts, 15 runs (146 to 147 atoms): 41 to 274 s each on 8 vCPUs (AMD EPYC, Intel Xeon).", "r²SCAN relaxations of forms, paths and saddles in the DFT code, 21 runs (146 to 147 atoms): 11 to 216 s each on one H100.", "r²SCAN single point, with a search for lower electronic states, in the DFT code, 14 runs (107 to 147 atoms): 36 to 64 s each on one H100.", "PBEsol stresses of the perfect crystal, for its lattice, in the DFT code (1 atoms): 4 s on 16 vCPUs (AMD EPYC).", "PBEsol single point, with a search for lower electronic states, in the DFT code, 9 runs (107 to 147 atoms): 23 to 41 s each on one H100.", "RPBE stresses of the perfect crystal, for its lattice, in the DFT code (1 atoms): 5 s on 16 vCPUs (AMD EPYC).", "RPBE single point, with a search for lower electronic states, in the DFT code, 9 runs (107 to 147 atoms): 25 to 47 s each on one H100.", "r²SCAN single point, with a search for lower electronic states, in the DFT code (147 atoms): 59 s on one H200.", "PBEsol single point, with a search for lower electronic states, in the DFT code (147 atoms): 34 s on one H200.", "RPBE single point, with a search for lower electronic states, in the DFT code (147 atoms): 35 s on one H200.", "r²SCAN relaxations of forms, paths and saddles in the DFT code, 5 runs (107 to 108 atoms): 203 to 614 s each on 8 vCPUs (AMD EPYC, AMD EPYC 9755)."]}